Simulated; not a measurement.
{"formula": "MgTe", "space_group": "P6_3mc", "property": "point defect", "of": {"defect": "I on Te's site"}, "method": {"name": "r²SCAN+rVV10 supercell at one k-point, searched from several starting structures in PBEsol, corrected for its size, and set against HSE06's band edges", "program": "VASP 6.6.1, with our DFT code for the band edges and the permittivity, and pydefect 0.10.1 for the correction", "known_error": "Twenty donors' levels were 0.15 eV from measured ones on average, but the seven deeper than 0.1 eV were 0.4 off and the worst 1.4; formation energies were 0.5 eV off for Schottky and Frenkel pairs, nearly all in halides, and a like calculation of neutral oxygen vacancies was 0.8 eV off."}, "notes": ["Charges from +1 to −1 were calculated, in a supercell of 48 atoms whose images lie 11.8 Å apart. There, at one mean-value k-point, away from Γ, VASP relaxed nine defect structures with PBEsol, and then, with r²SCAN+rVV10, the best at each charge that the defect held. A relaxation stops, often at its first step in the second functional, once it is predicted to gain under 4 meV more in the first or 8 meV in the second, and that gain is counted. One that runs out of steps may have up to 50 meV left. The size correction (after Kumagai and Oba) uses a static permittivity of 7.1 to 7.5 by axis.", "The remaining notes are on the crystal's structure and ground state.", "The gap in r²SCAN+rVV10 is typically 20 to 30% too narrow, by our tests.", "With spin–orbit coupling a gap in r²SCAN+rVV10 is usually too narrow, so it needn't be nearer the real one than the gap without."], "caution": "Some of these results are doubtful; see the notes after them.", "structure": {"cell": {"a": 4.559, "c": 7.426}, "sites": [["Mg", "2b", "1/3", "2/3", 0], ["Te", "2b", "1/3", "2/3", 0.3762]], "relaxed_in": "r²SCAN+rVV10", "starting_structure": "a measured one from the Crystallography Open Database"}, "values": {"host_band_gap_eV": 3.38, "stable_charges": [1, -1], "further_charges_may_be_stable": true, "transition_levels": [{"charges": "+1/-1", "above_valence_band_eV": 3.25, "below_conduction_band_eV": 0.12}], "formation_energy_with_fermi_level_at_valence_band_top_eV": {"+1": -1.51, "0": 1.81, "-1": 4.99}, "formation_energy_with_fermi_level_in_mid_gap_eV": 0.17, "growth_for_these_energies": {"favours_the_defect": "most", "chemical_potentials_from_elements_at_0_K_eV": {"I": -1.83, "Te": -2.06}, "in_equilibrium_with": ["elemental Mg", "solid MgI₂ from the Materials Project"]}, "capture_of_a_carrier": {"charge_before": -1, "captures": "hole", "zero_phonon_line_eV": 3.18, "relaxation_energy_eV": 0.79, "mean_phonon_energy_meV": 23, "huang_rhys_factor": 35.0, "classical_barrier_to_nonradiative_capture_eV": 1.82, "emission_peak_if_radiative_eV": 2.39, "emission_width_at_300_K_eV": 0.49}}, "ground_state": {"method": "r²SCAN+rVV10", "program": "our DFT code", "energy_above_hull_meV_per_atom": 0, "magnetic_order": "none"}, "notes_on_the_results": {"notes": ["Aligned by the mean electrostatic potential, HSE06's valence-band top lies 0.27 eV below r²SCAN+rVV10's, and its conduction-band bottom 0.03 eV below r²SCAN+rVV10's, whose gap is 3.14 eV with the supercell's settings. These values leave out spin–orbit coupling, which narrows the ground state's gap by 0.26 eV. Unless it is said below, a deep level stays put while those edges move, so its depth changes by that edge's shift.", "The level (+1/−1) takes more than one electron at once, but there the charge 0 lies 0.07 eV higher, so near that a negative U isn't shown.", "At a charge of +1, it has 4 Mg at 2.96 to 3.07 Å, where Te had 4 Mg at 2.79 Å. At a charge of −1, it has 3 Mg at 2.80 to 2.99 Å, where Te had 4 Mg at 2.79 Å, and lies 1.2 Å off the site, and one Mg atom has moved 1.1 Å off its site.", "At a charge of −1 the defect can capture a hole from the valence-band top, which frees 3.18 eV. The atoms then move, by 9.9 amu^½ Å in mass-weighted distance, and give 0.79 eV to phonons, so the emission peaks at 2.39 eV. Of that relaxation, 0.10 eV is the correction for the cell's size, mostly for the ions' polarisation beyond it. The motion and its forces are only those within the cell. By the forces that set off that motion, the phonons' mean energy is 23 meV, and so the Huang–Rhys factor is 35. That makes the band 0.31 eV wide at half its height in the cold, and 0.49 eV at 300 K. The two states' parabolas cross 1.8 eV up, which is the classical barrier to capture without light. Any error in HSE06's gap passes into these energies. This capture is at the level (0/−1), 3.18 eV above the valence-band top and 0.19 eV below the conduction-band bottom. That isn't among the levels above, since the state at a charge of 0 misses being stable by 0.07 eV where it comes nearest. In that state, with one unpaired electron and 57% of the atoms' spin on one I and two Mg, it has 4 Mg at 2.87 to 3.07 Å, where Te had 4 Mg at 2.79 Å, and lies 0.6 Å off the site. Stiff modes rule the phonons' mean energy, so the Huang–Rhys factor is a lower bound. In our tests in GaN, this method's emission peaks were 0.15 to 0.9 eV too low.", "These further numbers aren't settled. At a charge of 0 the search for a trapped electron found one that is bound by 0.32 eV, but only 22% of it lies on its leading atom. The distortion that traps the electron costs 1.46 eV, so that its light would peak at 1.60 eV.", "I₂ is taken as no richer than at 1000 K and 1 bar, and all else is at 0 K. With the Fermi level less than 1.51 eV above the valence-band top its energy is below zero, so it would form until it had pushed the Fermi level back.", "Only the nearest neighbours are listed, so longer bonds may be left out. HSE06 often makes so wide a gap too narrow, by a few tenths of an eV or, in the widest, by over 2 eV, so levels may lie further from one edge or both than is given, and one just inside the true gap may be missed. The edges' error also passes into the formation energies of charged states, and of those with a shallow or localised carrier."]}, "run_times": {"this_property": ["Our DFT code, r²SCAN single point, 2 runs (4 atoms): 2 s (75 k-points) and 3 s (320 k-points) on 4 vCPUs (AMD EPYC).", "Our DFT code, r²SCAN single point with band energies, 3 runs (4 atoms): from 2 s (75 k-points, bands at 3 k-points) to 5 s (75 k-points, bands at 60 k-points) on 4 vCPUs (AMD EPYC), summing to 10 s.", "Our DFT code, HSE06 single point with band energies (4 atoms, 48 k-points, bands at 3 k-points): 14 s on 16 vCPUs (Intel Xeon).", "Our DFT code, r²SCAN DFPT Γ-point phonons, permittivity and Born charges with their ground state (4 atoms, 75 k-points, 600-point k-mesh for the field's response in a reduced basis): 68 s on 4 vCPUs (AMD EPYC).", "pydefect, finite-size charge corrections, 17 runs: 2 to 3 s each on 4 vCPUs, summing to 41 s.", "Its runs, timed or not, include those on the perfect crystal, and any on an element, but not those behind its hull of competing phases."]}}